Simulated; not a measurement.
{"material": "amorphous SiO₂/largely crystalline HfO₂ with an oxide layer of 50% Al and 50% Tm", "family": "dipole layers between amorphous silica and largely crystalline hafnia", "design": {"dopant": "Tm", "codopant": "Al", "share": 50}, "added_cations_1e14_per_cm2": {"Al": 3.63, "Tm": 3.63}, "method": "Learned potentials made this structure. NEP89 quenched the two films, and PET-MAD relaxed them, and then, with every mass set to 25 u, melted the middle of the stack at 5000 K, held it at 3200 K for 4.5 ps, cooled it to 1400 K in 9 ps and then to 100 K, and relaxed it. r²SCAN in our DFT code at 500 eV (PAW, Γ point, dipole correction) then relaxed it for up to 12 steps, towards 0.12 eV/Å. Atoms tagged 0 stayed where the potentials put them, and those tagged 2 moved as one body. The undoped stacks' and crystalline oxides' values were calculated beforehand in our DFT code, with the same PAW files. A threshold shift is the vacuum step of a blank, which is the same stack with a layer of HfO₂, less this stack's. The learned potential is poor for open 4f shells, so it melted Lu in place of Tm, and only the DFT relaxation tells the two apart. There Tm is trivalent, with its 4f electrons held in the core, so their levels are left out of the gap.", "check_against_measurements": "This method missed its check: for six elements, differences between mean shifts were 0.32 V off, where 0.25 was allowed and predicting no change gives 0.44. That supports a large change's direction, and not its size. The other quantities are unchecked. Measured with Al alone, in other stacks: +40 mV for each 10¹⁴/cm² (Suarez-Segovia et al., IEEE Electron Device Letters), and +0.12 V for 0.56 nm of its oxide (Zheng et al., IEEE Transactions on Electron Devices, 2022). No measured shift was compared for Tm.", "limits": "There is no silicon channel, gate metal or fixed charge, and the layer was put at the interface by hand. The potentials have no explicit long-range electrostatics. PET-MAD's energies favour large dipoles more than r²SCAN's do, so it probably exaggerates differences between layers. The slab's free faces can set its gap. The melt's height is fixed by an assumed volume for each oxide, which the added thickness mostly repeats.", "note": "This is one small glass. Its step scatters from glass to glass by 0.6 to 1.2 V, depending on the layer, so only the mean of many is a prediction. A state's shares are as our DFT code divides it among the atoms, and another division would give other shares.", "caution": "Some of these results are doubtful; see the notes after them.", "zero_of_the_shifts": "The blank only adds HfO₂ to HfO₂, which should shift nothing, yet its vacuum step lies 0.26 ± 0.05 V from that of the stack with no layer, for an unknown cause. So the zero of these shifts is unsure by about that much, and those from the blank were mostly more negative than the measured ones. This layer's mean shift is negative from the blank and positive from the stack with no layer, so the calculation doesn't show which way it moves a threshold.", "threshold_shift_of_all_cells_V": {"mean": -0.088, "standard_error": 0.086, "cells": 127, "mean_from_the_stack_with_no_layer": 0.173}, "r2SCAN": {"vacuum_step_hafnia_less_silica_eV": -0.422, "slab_gap_eV": 4.194, "highest_filled_state_shares": {"O": 0.94, "Si": 0.0, "Hf": 0.06, "Tm": 0.0, "Al": 0.0}, "lowest_empty_state_shares": {"O": 0.48, "Si": 0.01, "Hf": 0.45, "Tm": 0.04, "Al": 0.02}, "threshold_shift_V": -0.032, "largest_force_left_eV_per_angstrom": 0.107, "dopants": {"Al": {"effective_coordination_number": 4.13, "oxygen_bond_angstrom": 1.802, "share_of_its_oxygens_on_Si": 0.15, "share_of_its_oxygens_on_Hf": 0.62}, "Tm": {"effective_coordination_number": 4.29, "oxygen_bond_angstrom": 2.165, "share_of_its_oxygens_on_Si": 0.47, "share_of_its_oxygens_on_Hf": 0.41}}, "Si_O_Si_bridges": 41, "oxygens_on_one_Si": 14, "O_O_bonds": 0}, "structure_from_the_learned_potentials": {"cell_angstrom": [10.5, 10.5, 29.0], "elements": "O O Si Si Si O O O Si O O Si O O Si O Si O Si Si O O O O O Si O Si O O O O Si O Si Si O O Si O O O O Si O O O O O O Si O O Si O O O O O O Si O Si O Si Si O O O Si Si O O O O O O O Hf O O Hf O Hf O Hf Hf O Hf O Hf Hf O O Hf O O O Hf O O O O O O Hf O O Hf O O Hf O O Hf O Hf O Hf O Hf Hf Hf O Hf O Hf O O O Hf O O O O O O O O O Hf O O Hf Tm O O Al O Al Al Tm O O O O O Tm O Tm Al O O O", "tags": "11100011100110011011101000011110000000100010011110101111001111101011100022111121112122111221121122212221122111211111211112212211121212112211111211111111111111111111", "positions_angstrom": [[5.477, 9.685, 15.576], [8.799, 0.941, 10.991], [0.392, 7.87, 9.883], [5.177, 0.056, 6.868], [10.236, 8.836, 7.254], [8.065, 0.122, 8.567], [1.508, 5.31, 11.59], [0.899, 0.618, 10.327], [6.503, 5.085, 11.846], [1.141, 4.42, 7.647], [4.697, 5.555, 5.687], [1.41, 3.66, 11.57], [10.471, 0.725, 12.886], [2.021, 5.082, 5.283], [1.091, 3.98, 6.081], [1.552, 8.012, 11.025], [9.266, 6.438, 15.48], [6.965, 6.523, 6.831], [7.707, 0.052, 10.137], [4.759, 4.208, 9.343], [0.96, 6.552, 9.066], [5.476, 10.496, 8.431], [7.854, 6.856, 9.142], [4.266, 1.364, 6.469], [8.49, 2.088, 6.838], [3.159, 6.142, 5.813], [2.283, 10.496, 5.497], [5.037, 1.01, 9.645], [2.006, 3.179, 12.977], [2.152, 2.835, 10.311], [5.534, 4.81, 10.586], [9.384, 10.019, 6.458], [2.674, 8.983, 6.011], [4.204, 9.258, 6.588], [2.622, 1.268, 6.481], [8.585, 3.684, 6.494], [8.774, 4.814, 7.675], [2.877, 6.382, 7.4], [2.208, 1.316, 9.676], [6.706, 0.15, 6.262], [2.934, 7.616, 5.129], [1.292, 8.655, 6.842], [2.847, 8.274, 16.104], [8.154, 0.487, 6.989], [1.854, 2.555, 5.902], [7.556, 9.036, 10.699], [3.25, 4.827, 9.35], [8.415, 5.421, 16.503], [4.85, 2.578, 9.291], [9.471, 7.399, 7.061], [5.384, 2.901, 15.895], [7.084, 4.106, 5.904], [7.198, 6.588, 11.651], [10.38, 1.255, 11.4], [6.323, 0.809, 10.631], [5.28, 7.273, 14.541], [10.009, 3.853, 5.648], [5.543, 4.683, 8.051], [0.009, 5.4, 15.195], [9.634, 7.487, 10.84], [8.042, 7.474, 10.601], [3.176, 5.625, 14.29], [1.944, 6.87, 12.168], [2.164, 1.002, 8.041], [4.418, 6.348, 13.524], [2.068, 5.464, 8.464], [10.421, 2.918, 11.422], [3.575, 0.588, 10.207], [6.837, 2.518, 15.278], [8.352, 6.4, 7.693], [6.032, 5.204, 6.577], [10.206, 9.215, 8.834], [9.35, 3.254, 22.226], [1.844, 10.114, 21.608], [6.187, 9.14, 19.222], [0.058, 4.294, 18.038], [10.062, 7.702, 16.204], [9.324, 2.874, 14.372], [3.287, 8.515, 22.056], [1.097, 8.49, 19.704], [7.675, 4.266, 20.332], [1.726, 6.673, 15.593], [9.929, 8.598, 23.871], [5.861, 3.624, 20.988], [1.875, 1.52, 23.532], [3.056, 1.478, 21.87], [8.599, 1.233, 18.427], [3.582, 8.061, 20.046], [2.653, 3.674, 14.768], [4.104, 3.296, 22.022], [8.662, 1.335, 22.022], [2.765, 8.454, 18.258], [9.595, 9.849, 18.453], [6.786, 4.671, 22.767], [5.956, 10.431, 20.951], [4.781, 1.896, 17.001], [9.741, 6.948, 21.985], [7.188, 7.661, 23.797], [5.912, 6.535, 22.846], [4.909, 3.71, 19.2], [9.855, 10.09, 21.731], [1.48, 3.47, 21.733], [1.956, 8.566, 23.686], [6.673, 2.014, 21.861], [8.153, 6.977, 14.487], [0.601, 6.841, 23.446], [1.698, 6.73, 21.747], [7.669, 0.742, 20.056], [8.591, 5.007, 18.716], [2.462, 3.053, 18.196], [1.867, 4.945, 23.755], [0.668, 10.422, 19.85], [7.407, 8.367, 16.823], [4.494, 6.779, 18.004], [1.007, 3.371, 19.62], [7.138, 0.503, 17.224], [8.695, 5.158, 21.987], [1.958, 10.402, 18.26], [3.531, 1.338, 18.428], [5.472, 5.214, 13.086], [0.746, 6.557, 19.706], [2.998, 5.091, 22.047], [0.487, 3.303, 23.427], [6.891, 6.154, 18.558], [8.357, 8.458, 22.392], [9.871, 1.338, 23.714], [5.64, 7.222, 19.781], [10.084, 4.95, 20.351], [2.048, 1.567, 20.118], [7.354, 10.251, 22.39], [3.645, 4.804, 18.15], [9.891, 5.129, 23.767], [9.445, 6.973, 18.77], [5.372, 8.306, 21.609], [4.945, 5.65, 21.04], [2.349, 5.076, 19.871], [3.917, 6.681, 23.108], [4.283, 10.439, 22.294], [7.836, 0.186, 14.198], [7.383, 6.919, 21.274], [9.775, 3.535, 16.174], [1.115, 2.792, 15.717], [2.534, 4.973, 16.422], [0.663, 10.188, 23.32], [6.278, 6.284, 16.499], [1.663, 6.798, 17.891], [1.318, 7.224, 13.619], [9.104, 8.323, 17.65], [9.461, 1.299, 16.389], [6.078, 9.611, 17.39], [7.785, 1.098, 15.686], [6.964, 8.733, 14.441], [5.271, 4.421, 16.535], [3.601, 7.016, 12.269], [4.251, 9.882, 17.642], [2.538, 0.354, 15.187], [10.083, 1.778, 19.814], [0.598, 0.924, 14.869], [4.363, 2.823, 14.649], [8.088, 2.153, 12.984], [3.739, 9.81, 15.798], [8.327, 3.156, 17.781], [4.596, 1.163, 20.087], [7.49, 3.885, 12.097]]}, "structure_after_r2SCAN": {"cell_angstrom": [10.5, 10.5, 29.0], "elements": "O O Si Si Si O O O Si O O Si O O Si O Si O Si Si O O O O O Si O Si O O O O Si O Si Si O O Si O O O O Si O O O O O O Si O O Si O O O O O O Si O Si O Si Si O O O Si Si O O O O O O O Hf O O Hf O Hf O Hf Hf O Hf O Hf Hf O O Hf O O O Hf O O O O O O Hf O O Hf O O Hf O O Hf O Hf O Hf O Hf Hf Hf O Hf O Hf O O O Hf O O O O O O O O O Hf O O Hf Tm O O Al O Al Al Tm O O O O O Tm O Tm Al O O O", "tags": "11100011100110011011101000011110000000100010011110101111001111101011100022111121112122111221121122212221122111211111211112212211121212112211111211111111111111111111", "positions_angstrom": [[5.52, 9.233, 15.489], [8.797, 0.808, 11.078], [0.394, 7.857, 9.902], [5.177, 0.056, 6.868], [10.236, 8.836, 7.254], [8.065, 0.122, 8.567], [1.397, 5.234, 11.497], [0.898, 0.566, 10.336], [6.525, 5.0, 11.795], [1.141, 4.42, 7.647], [4.697, 5.555, 5.687], [1.373, 3.59, 11.442], [10.631, 0.52, 12.879], [2.021, 5.082, 5.283], [1.091, 3.98, 6.081], [1.54, 7.937, 11.071], [9.251, 5.917, 15.38], [6.965, 6.523, 6.831], [7.712, 0.007, 10.14], [4.761, 4.223, 9.342], [0.954, 6.564, 9.046], [5.476, 10.496, 8.431], [7.856, 6.794, 9.158], [4.266, 1.364, 6.469], [8.49, 2.088, 6.838], [3.159, 6.142, 5.813], [2.283, 10.496, 5.497], [5.036, 1.017, 9.65], [2.172, 3.06, 12.709], [2.044, 2.848, 10.108], [5.555, 4.911, 10.519], [9.384, 10.019, 6.458], [2.674, 8.983, 6.011], [4.204, 9.258, 6.588], [2.622, 1.268, 6.481], [8.585, 3.684, 6.494], [8.774, 4.814, 7.675], [2.877, 6.382, 7.4], [2.174, 1.29, 9.658], [6.706, 0.15, 6.262], [2.934, 7.616, 5.129], [1.292, 8.655, 6.842], [2.846, 7.776, 16.042], [8.154, 0.487, 6.989], [1.854, 2.555, 5.902], [7.494, 8.979, 10.648], [3.253, 4.838, 9.353], [8.416, 4.921, 16.421], [4.883, 2.596, 9.328], [9.471, 7.399, 7.061], [5.261, 2.364, 15.75], [7.084, 4.106, 5.904], [7.211, 6.542, 11.699], [10.39, 1.16, 11.462], [6.333, 0.794, 10.633], [5.225, 6.86, 14.563], [10.009, 3.853, 5.648], [5.543, 4.683, 8.051], [0.022, 4.923, 15.079], [9.614, 7.496, 10.843], [8.024, 7.434, 10.606], [3.119, 5.24, 14.229], [1.89, 6.724, 12.165], [2.164, 1.002, 8.041], [4.344, 6.012, 13.504], [2.068, 5.464, 8.464], [10.414, 2.808, 11.444], [3.569, 0.618, 10.209], [6.661, 1.89, 15.081], [8.352, 6.4, 7.693], [6.032, 5.204, 6.577], [10.206, 9.215, 8.834], [9.314, 2.676, 22.116], [1.808, 9.537, 21.497], [6.165, 8.569, 19.116], [0.02, 3.766, 17.932], [10.016, 7.202, 16.109], [8.966, 2.704, 14.303], [3.251, 7.937, 21.946], [1.053, 7.939, 19.588], [7.63, 3.68, 20.213], [1.695, 6.194, 15.555], [9.893, 8.021, 23.76], [5.82, 3.028, 20.869], [1.839, 0.942, 23.422], [3.02, 0.901, 21.759], [8.571, 0.715, 18.323], [3.538, 7.475, 19.95], [2.561, 3.232, 14.606], [4.068, 2.719, 21.912], [8.626, 0.758, 21.911], [2.752, 7.916, 18.168], [9.577, 9.334, 18.305], [6.75, 4.093, 22.656], [5.925, 9.856, 20.851], [4.673, 1.347, 16.836], [9.705, 6.371, 21.875], [7.152, 7.084, 23.687], [5.876, 5.957, 22.735], [4.814, 3.076, 19.08], [9.819, 9.512, 21.62], [1.444, 2.893, 21.622], [1.92, 7.989, 23.576], [6.641, 1.434, 21.755], [8.104, 6.429, 14.408], [0.565, 6.263, 23.336], [1.662, 6.152, 21.637], [7.648, 0.177, 19.94], [8.548, 4.451, 18.609], [2.38, 2.482, 18.051], [1.832, 4.368, 23.645], [0.646, 9.87, 19.734], [7.386, 7.842, 16.734], [4.446, 6.2, 17.909], [0.967, 2.82, 19.506], [7.11, 0.002, 17.129], [8.659, 4.58, 21.877], [1.943, 9.86, 18.159], [3.514, 0.818, 18.341], [5.451, 4.946, 13.008], [0.705, 6.002, 19.585], [2.962, 4.513, 21.936], [0.451, 2.725, 23.316], [6.847, 5.585, 18.449], [8.322, 7.88, 22.282], [9.835, 0.76, 23.604], [5.604, 6.648, 19.674], [10.045, 4.396, 20.245], [2.023, 1.018, 20.01], [7.318, 9.674, 22.28], [3.594, 4.233, 18.024], [9.855, 4.551, 23.657], [9.403, 6.439, 18.674], [5.336, 7.728, 21.498], [4.915, 5.066, 20.919], [2.313, 4.516, 19.738], [3.881, 6.104, 22.997], [4.247, 9.861, 22.184], [7.873, -0.312, 14.083], [7.345, 6.346, 21.166], [9.752, 3.012, 16.034], [1.015, 2.214, 15.37], [2.482, 4.42, 16.309], [0.627, 9.61, 23.21], [6.264, 5.748, 16.388], [1.623, 6.277, 17.767], [1.267, 6.979, 13.633], [9.058, 7.787, 17.561], [9.418, 0.825, 16.229], [6.083, 9.084, 17.301], [7.734, 0.576, 15.569], [6.975, 8.244, 14.321], [5.25, 3.868, 16.417], [3.553, 6.783, 12.292], [4.258, 9.344, 17.567], [2.607, -0.177, 15.092], [10.059, 1.23, 19.695], [0.628, 0.196, 14.846], [4.264, 2.378, 14.482], [7.696, 1.965, 12.965], [3.786, 9.284, 15.726], [8.281, 2.625, 17.641], [4.57, 0.594, 20.002], [7.471, 3.748, 11.935]]}, "notes_on_the_results": {"known_limit": "Where our DFT code holds a lanthanide's 4f shell in the core, it uses pslibrary's PAW files with an added f projector. That projector was set by agreement with VASP, so a repeat in VASP isn't wholly independent. "}, "run_times": ["melt and quench of 2 cells with the learned potential PET-MAD, 64 runs (164 atoms): 3,037 to 5,929 s each on 4 vCPUs (AMD EPYC, Intel Xeon).", "r²SCAN relaxation in our DFT code, 127 runs (164 atoms): 94 to 840 s each on 16 vCPUs (AMD EPYC, Intel Xeon).", "HSE06 single point in our DFT code, 4 runs (164 atoms): 530 to 1,198 s each on 16 vCPUs (AMD EPYC, Intel Xeon)."]}